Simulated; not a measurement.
{"material": "amorphous SiO₂/largely crystalline HfO₂ with an oxide layer of 75% Ca and 25% Zr", "family": "dipole layers between amorphous silica and largely crystalline hafnia", "design": {"dopant": "Ca", "codopant": "Zr", "share": 25}, "added_cations_1e14_per_cm2": {"Ca": 5.44, "Zr": 1.81}, "method": "Learned potentials made this structure. NEP89 quenched the two films, and PET-MAD relaxed them, and then, with every mass set to 25 u, melted the middle of the stack at 5000 K, held it at 3200 K for 4.5 ps, cooled it to 1400 K in 9 ps and then to 100 K, and relaxed it. r²SCAN at 500 eV (PAW, Γ point, dipole correction) then relaxed it for up to 12 steps, towards 0.12 eV/Å. Atoms tagged 0 stayed where the potentials put them, and those tagged 2 moved as one body. The undoped stacks' and crystalline oxides' values were calculated beforehand in the DFT code, with the same PAW files. A threshold shift is the vacuum step of a blank, which is the same stack with a layer of HfO₂, less this stack's.", "check_against_measurements": "This method missed its check: for six elements, differences between mean shifts were 0.32 V off, where 0.25 was allowed and predicting no change gives 0.44. That supports a large change's direction, and not its size. The other quantities are unchecked. No measured shift was compared for Ca. No measured shift was compared for Zr.", "limits": "There is no silicon channel, gate metal or fixed charge, and the layer was put at the interface by hand. The potentials have no explicit long-range electrostatics. PET-MAD's energies favour large dipoles more than r²SCAN's do, so it probably exaggerates differences between layers. The slab's free faces can set its gap. The melt's height is fixed by an assumed volume for each oxide, which the added thickness mostly repeats.", "note": "This is one small glass. Its step scatters from glass to glass by 0.6 to 1.2 V, depending on the layer, so only the mean of many is a prediction. A state's shares are as the DFT code divides it among the atoms, and another division would give other shares.", "zero_of_the_shifts": "The blank only adds HfO₂ to HfO₂, which should shift nothing, yet its vacuum step lies 0.26 ± 0.05 V from that of the stack with no layer, for an unknown cause. So the zero of these shifts is unsure by about that much, and those from the blank were mostly more negative than the measured ones.", "threshold_shift_of_all_cells_V": {"mean": -0.646, "standard_error": 0.07, "cells": 127, "mean_from_the_stack_with_no_layer": -0.382}, "r2SCAN": {"vacuum_step_hafnia_less_silica_eV": -1.103, "slab_gap_eV": 4.199, "highest_filled_state_shares": {"Si": 0.02, "O": 0.94, "Hf": 0.02, "Zr": 0.0, "Ca": 0.01}, "lowest_empty_state_shares": {"Si": 0.0, "O": 0.4, "Hf": 0.6, "Zr": 0.0, "Ca": 0.0}, "threshold_shift_V": 0.251, "largest_force_left_eV_per_angstrom": 0.097, "dopants": {"Ca": {"effective_coordination_number": 4.4, "oxygen_bond_angstrom": 2.334, "share_of_its_oxygens_on_Si": 0.61, "share_of_its_oxygens_on_Hf": 0.52}, "Zr": {"effective_coordination_number": 5.18, "oxygen_bond_angstrom": 2.078, "share_of_its_oxygens_on_Si": 0.42, "share_of_its_oxygens_on_Hf": 0.58}}, "Si_O_Si_bridges": 41, "oxygens_on_one_Si": 14, "O_O_bonds": 0}, "structure_from_the_learned_potentials": {"cell_angstrom": [10.5, 10.5, 29.0], "elements": "Si O Si O O O O O O Si O O O O Si Si O Si O Si O O O O Si O Si Si O O Si O O Si Si Si O O O Si O Si O O O Si Si Si Si O O O O O O O O O O O Si Si O O Si O O Si O O O O O O O Hf Hf O O Hf O O O Hf O O Hf O Hf O O Hf O Hf O O Hf Hf O O Hf O O Hf O O O O Hf Hf Hf O O O O O Hf O Hf O O O O O O O O Hf Hf O O O Hf Hf Hf O O O O O O Hf Hf O O O Zr O Ca O O O O Ca Ca O Ca Ca O Ca O Zr", "tags": "000101000011010100011110011110011111011001010010000110010001110111100011112121111121212121212111112212112121222211122122222112111221221212221222111111111111111111", "positions_angstrom": [[9.522, 5.212, 6.556], [1.116, 10.161, 7.767], [8.882, 2.516, 6.549], [2.272, 9.244, 11.725], [2.77, 6.05, 5.724], [7.893, 2.008, 13.67], [8.828, 3.955, 5.772], [6.67, 3.954, 9.122], [2.35, 8.626, 5.842], [1.227, 9.735, 6.177], [9.712, 6.018, 12.437], [0.524, 8.732, 14.436], [7.623, 1.512, 6.282], [4.188, 8.303, 10.177], [9.323, 7.994, 6.496], [3.333, 4.366, 9.321], [2.025, 3.406, 5.461], [4.542, 7.228, 9.007], [2.175, 1.933, 7.512], [3.408, 9.69, 10.7], [8.768, 1.269, 10.688], [0.828, 1.747, 9.738], [2.242, 1.857, 12.03], [5.944, 7.46, 8.188], [6.15, 8.318, 6.808], [4.66, 10.333, 11.585], [9.108, 5.597, 13.917], [9.866, 7.765, 9.635], [2.92, 0.2, 9.52], [8.635, 5.38, 7.924], [1.447, 2.0, 6.055], [7.083, 9.837, 10.806], [6.321, 2.318, 11.114], [6.361, 7.297, 13.957], [8.689, 5.654, 11.217], [1.296, 2.687, 11.0], [1.71, 0.561, 5.334], [4.291, 3.104, 9.688], [7.548, 4.784, 11.974], [3.375, 7.465, 6.292], [9.518, 6.581, 5.714], [6.568, 10.124, 15.065], [7.717, 8.217, 6.388], [4.129, 5.778, 9.723], [3.365, 7.484, 7.917], [2.111, 4.739, 6.438], [1.051, 7.244, 14.844], [8.258, 4.146, 8.899], [6.875, 0.624, 7.448], [3.033, 4.495, 7.733], [9.944, 7.774, 8.002], [6.216, 8.091, 12.513], [0.022, 3.033, 11.933], [5.924, 9.937, 6.901], [8.842, 2.826, 8.147], [9.586, 9.319, 10.12], [4.935, 7.755, 5.837], [0.576, 4.932, 6.936], [10.242, 9.147, 5.808], [0.672, 7.121, 10.21], [8.38, 10.393, 9.956], [5.85, 2.646, 9.611], [5.98, 1.523, 8.441], [8.531, 6.932, 10.247], [6.102, 9.662, 12.068], [9.141, 4.376, 10.227], [7.659, 6.319, 14.169], [1.67, 0.915, 8.664], [10.326, 1.927, 6.178], [8.086, 10.448, 8.294], [2.064, 4.061, 10.338], [10.075, 6.415, 14.951], [3.539, 3.823, 13.684], [9.885, 9.126, 17.714], [1.44, 4.68, 23.662], [8.9, 2.174, 15.383], [8.446, 6.125, 22.131], [3.366, 0.976, 17.932], [6.716, 6.036, 18.088], [10.202, 7.78, 19.426], [1.413, 1.526, 19.85], [8.382, 3.671, 16.675], [6.689, 2.29, 21.656], [10.092, 2.447, 19.455], [1.434, 2.237, 23.599], [0.176, 1.567, 14.814], [3.189, 3.533, 23.238], [1.354, 6.406, 19.937], [6.69, 3.54, 23.242], [0.09, 4.075, 18.471], [4.944, 9.931, 23.658], [3.294, 2.316, 19.435], [10.187, 7.532, 21.64], [3.052, 7.739, 19.602], [6.755, 1.158, 18.038], [1.621, 7.196, 16.337], [8.39, 10.298, 18.366], [5.126, 10.433, 17.985], [6.694, 10.26, 21.845], [8.446, 9.937, 23.656], [6.713, 2.353, 19.627], [3.194, 5.004, 21.846], [3.261, 6.524, 18.037], [6.758, 7.587, 19.47], [10.19, 10.259, 21.834], [4.99, 1.062, 20.0], [3.188, 2.282, 21.65], [1.48, 8.936, 19.338], [4.944, 0.874, 22.136], [10.194, 8.786, 23.224], [1.441, 0.871, 22.123], [10.182, 2.286, 21.644], [6.279, 0.002, 13.473], [1.882, 4.559, 15.936], [8.461, 6.38, 19.965], [8.442, 2.244, 23.608], [4.944, 6.122, 22.135], [2.839, 4.052, 18.592], [3.195, 8.785, 23.228], [6.704, 7.538, 21.649], [3.197, 7.531, 21.646], [3.196, 10.256, 21.838], [4.938, 4.683, 23.666], [6.848, 8.495, 15.0], [8.474, 8.887, 19.843], [1.443, 7.489, 23.594], [6.835, 9.018, 17.934], [1.475, 5.455, 17.648], [4.747, 5.167, 18.257], [8.453, 7.494, 23.606], [6.693, 5.01, 21.852], [4.772, 4.707, 16.389], [8.441, 0.878, 22.13], [1.443, 6.117, 22.127], [3.584, 5.272, 14.923], [4.936, 2.24, 23.612], [8.277, 3.608, 19.569], [4.949, 7.49, 23.604], [8.443, 4.688, 23.663], [10.192, 5.004, 21.842], [4.984, 6.436, 20.034], [6.699, 8.787, 23.234], [10.189, 3.534, 23.234], [1.444, 9.931, 23.649], [2.039, 6.455, 13.818], [10.015, 6.47, 17.826], [8.366, 2.811, 11.982], [5.173, 3.537, 19.356], [2.236, 6.94, 11.586], [7.98, 0.198, 15.711], [5.273, 10.429, 15.958], [9.342, 4.027, 14.149], [8.458, 1.075, 20.038], [4.448, 2.187, 12.477], [9.071, 8.336, 15.797], [4.63, 8.887, 19.148], [1.233, 0.01, 17.699], [0.885, 10.492, 13.055], [4.969, 6.621, 14.261], [1.181, 3.418, 14.012], [9.804, 1.316, 17.822], [8.601, 5.004, 18.116]]}, "structure_after_r2SCAN": {"cell_angstrom": [10.5, 10.5, 29.0], "elements": "Si O Si O O O O O O Si O O O O Si Si O Si O Si O O O O Si O Si Si O O Si O O Si Si Si O O O Si O Si O O O Si Si Si Si O O O O O O O O O O O Si Si O O Si O O Si O O O O O O O Hf Hf O O Hf O O O Hf O O Hf O Hf O O Hf O Hf O O Hf Hf O O Hf O O Hf O O O O Hf Hf Hf O O O O O Hf O Hf O O O O O O O O Hf Hf O O O Hf Hf Hf O O O O O O Hf Hf O O O Zr O Ca O O O O Ca Ca O Ca Ca O Ca O Zr", "tags": "000101000011010100011110011110011111011001010010000110010001110111100011112121111121212121212111112212112121222211122122222112111221221212221222111111111111111111", "positions_angstrom": [[9.522, 5.212, 6.556], [1.116, 10.161, 7.767], [8.882, 2.516, 6.549], [2.235, 9.345, 11.597], [2.77, 6.05, 5.724], [7.944, 2.293, 13.668], [8.828, 3.955, 5.772], [6.67, 3.954, 9.122], [2.35, 8.626, 5.842], [1.227, 9.735, 6.177], [9.867, 5.989, 12.335], [0.534, 9.079, 14.163], [7.623, 1.512, 6.282], [4.186, 8.327, 10.157], [9.323, 7.994, 6.496], [3.322, 4.381, 9.318], [2.025, 3.406, 5.461], [4.542, 7.228, 9.007], [2.175, 1.933, 7.512], [3.434, 9.751, 10.644], [8.786, 1.22, 10.723], [0.84, 1.724, 9.766], [2.303, 1.94, 12.0], [5.944, 7.46, 8.188], [6.15, 8.318, 6.808], [4.671, 10.37, 11.554], [9.319, 5.784, 13.872], [9.906, 7.78, 9.626], [2.987, 0.252, 9.446], [8.635, 5.38, 7.924], [1.447, 2.0, 6.055], [7.036, 9.847, 10.629], [6.309, 2.335, 11.099], [6.525, 7.469, 13.897], [8.754, 5.663, 11.194], [1.31, 2.731, 10.989], [1.71, 0.561, 5.334], [4.28, 3.121, 9.664], [7.6, 4.848, 11.974], [3.375, 7.465, 6.292], [9.518, 6.581, 5.714], [6.634, 10.351, 14.899], [7.717, 8.217, 6.388], [4.12, 5.79, 9.729], [3.365, 7.484, 7.917], [2.111, 4.739, 6.438], [1.186, 7.684, 14.68], [8.258, 4.146, 8.899], [6.875, 0.624, 7.448], [3.033, 4.495, 7.733], [9.944, 7.774, 8.002], [6.324, 8.194, 12.435], [0.024, 3.001, 11.941], [5.924, 9.937, 6.901], [8.842, 2.826, 8.147], [9.618, 9.328, 10.125], [4.935, 7.755, 5.837], [0.576, 4.932, 6.936], [10.242, 9.147, 5.808], [0.733, 7.144, 10.15], [8.402, 10.385, 9.923], [5.83, 2.653, 9.595], [5.98, 1.523, 8.441], [8.582, 6.944, 10.239], [6.151, 9.739, 11.958], [9.164, 4.362, 10.211], [7.891, 6.575, 14.081], [1.67, 0.915, 8.664], [10.326, 1.927, 6.178], [8.086, 10.448, 8.294], [2.03, 4.087, 10.294], [10.315, 6.712, 14.733], [3.537, 4.036, 13.481], [9.826, 9.643, 17.429], [1.336, 5.166, 23.295], [8.949, 2.52, 15.416], [8.341, 6.611, 21.764], [3.262, 1.479, 17.525], [6.6, 6.513, 17.75], [10.123, 8.302, 19.074], [1.297, 2.018, 19.476], [8.146, 4.049, 16.537], [6.584, 2.776, 21.289], [9.975, 2.927, 19.125], [1.33, 2.723, 23.232], [0.247, 1.771, 14.936], [3.085, 4.019, 22.871], [1.253, 6.874, 19.528], [6.586, 4.025, 22.875], [-0.03, 4.551, 18.123], [4.839, 10.417, 23.291], [3.186, 2.775, 19.084], [10.083, 8.018, 21.274], [2.965, 8.213, 19.219], [6.627, 1.637, 17.667], [1.472, 7.805, 16.246], [8.253, 10.748, 17.997], [5.0, 10.915, 17.642], [6.589, 10.745, 21.478], [8.342, 10.423, 23.289], [6.619, 2.835, 19.257], [3.089, 5.489, 21.479], [3.239, 6.951, 17.666], [6.65, 8.059, 19.134], [10.086, 10.744, 21.468], [4.894, 1.526, 19.62], [3.084, 2.768, 21.283], [1.402, 9.416, 18.973], [4.839, 1.36, 21.769], [10.089, 9.272, 22.857], [1.337, 1.357, 21.756], [10.078, 2.772, 21.277], [6.478, 0.159, 13.273], [1.907, 5.024, 15.7], [8.341, 6.852, 19.63], [8.337, 2.73, 23.241], [4.839, 6.608, 21.768], [2.721, 4.534, 18.333], [3.091, 9.271, 22.861], [6.599, 8.024, 21.282], [3.093, 8.017, 21.279], [3.091, 10.741, 21.471], [4.833, 5.169, 23.299], [6.929, 8.719, 14.91], [8.368, 9.356, 19.49], [1.339, 7.975, 23.227], [6.684, 9.488, 17.643], [1.384, 5.935, 17.392], [4.679, 5.59, 17.974], [8.349, 7.98, 23.24], [6.588, 5.496, 21.486], [4.754, 4.817, 16.213], [8.337, 1.364, 21.763], [1.338, 6.603, 21.76], [3.675, 5.482, 14.725], [4.832, 2.726, 23.245], [8.191, 4.093, 19.33], [4.844, 7.976, 23.238], [8.338, 5.174, 23.296], [10.088, 5.49, 21.475], [4.884, 6.928, 19.692], [6.594, 9.273, 22.867], [10.085, 4.02, 22.867], [1.34, 10.417, 23.282], [2.325, 6.965, 13.78], [9.833, 6.976, 17.484], [8.324, 2.837, 11.903], [5.052, 4.013, 19.137], [2.308, 7.058, 11.521], [7.986, 0.46, 15.613], [5.248, 10.753, 15.604], [9.564, 4.268, 14.309], [8.351, 1.544, 19.663], [4.492, 2.223, 12.56], [9.201, 8.54, 15.641], [4.496, 9.396, 18.823], [1.112, 0.531, 17.137], [0.767, 10.692, 12.708], [5.181, 6.734, 14.218], [1.265, 3.504, 13.997], [9.633, 1.839, 17.451], [8.463, 5.479, 17.857]]}, "run_times": ["melt and quench of 2 cells with the learned potential PET-MAD, 64 runs (162 atoms): 1,955 to 5,903 s each on 4 vCPUs (AMD EPYC, Intel Xeon).", "r²SCAN relaxation, 127 runs (162 atoms): 81 to 926 s each on 16 vCPUs (AMD EPYC, Intel Xeon).", "HSE06 single point, 4 runs (162 atoms): 489 to 983 s each on 16 vCPUs (AMD EPYC, Intel Xeon)."]}